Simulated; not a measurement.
{"formula": "RbIBr", "space_group": "I4/mmm", "property": "relaxed structure and formation energy", "method": {"name": "r²SCAN+rVV10", "program": "dft"}, "notes": ["A learned potential took the relaxation's first steps, and DFT finished it. No distortion of lower symmetry was looked for, except any that an order of spins or orbitals brings, so the crystal may be unstable against one.", "The values with spin–orbit coupling rest on a further run, with no atom moved. All the others leave it out.", "The hull is built from a list of measured and predicted phases of these elements, in the same method. Most of those were relaxed by a learned potential and then loosely by DFT, which in a few left the potential's cell as it was.", "The formation energy is relative to bcc Rb, solid I₂ and solid Br₂.", "The gap of a halide in r²SCAN+rVV10 is typically 25 to 35% too narrow, by our tests.", "With spin–orbit coupling a gap in r²SCAN+rVV10 is usually too narrow, so it needn't be nearer the real one than the gap without."], "caution": "Some of these results are doubtful; see the notes after them.", "values": {"formation_energy_eV_per_atom": -1.313, "energy_above_hull_meV_per_atom": 21, "cohesive_energy_eV_per_atom": 2.57, "band_gap_eV": 2.14, "gap_is_direct": false, "least_direct_gap_eV": 2.19, "density_g_per_cm3": 3.82, "volume_Å3_per_atom": 42.34, "magnetic_order": "none", "formation_energy_with_spin_orbit_eV_per_atom": -1.307, "band_gap_with_spin_orbit_eV": 1.91, "least_direct_gap_with_spin_orbit_eV": 1.91, "dimensions_of_bonding": 3, "is_polar": false, "nearest_neighbours_Å": {"I–I": 2.82, "I–Br": 3.11, "Rb–Br": 3.4}, "neighbours": {"Rb": "5 Br (4 at 3.40 and 1 at 3.45 Å) and 4 I at 4.01 Å", "I": "1 I at 2.82 Å, 1 Br at 3.11 Å (I–I–Br 180°) and 4 Rb at 4.01 Å", "Br": "1 I at 3.11 Å and 5 Rb (4 at 3.40 and 1 at 3.45 Å)"}, "lowest_mixture_of_other_formulas": [{"formula": "RbI2Br", "space_group": "Pnma", "share_of_atoms": 0.667, "formation_energy_eV_per_atom": -1.008, "structure_is_by_analogy": true}, {"formula": "RbBr", "space_group": "Pm-3m", "share_of_atoms": 0.333, "formation_energy_eV_per_atom": -1.985, "structure_is_from": "the Materials Project"}], "energy_above_that_mixture_meV_per_atom": 21}, "structure": {"cell": {"a": 4.667, "c": 23.324}, "sites": [["Rb", "4e", 0, 0, 0.1581], ["I", "4e", 0, 0, 0.4396], ["Br", "4e", 0, 0, 0.3061]], "relaxed_in": "r²SCAN+rVV10", "before_relaxation": {"source": "a calculated one, made by putting other elements into a structure from the Materials Project or the Crystallography Open Database and relaxing it with the learned potential PET-OMat", "space_group": "I4/mmm", "cell": {"a": 4.877, "c": 24.094}, "sites": [["Rb", "4e", 0, 0, 0.1625], ["I", "4e", 0, 0, 0.4415], ["Br", "4e", 0, 0, 0.3104]]}}, "notes_on_the_results": {"notes": ["The RbBr in the mixture lies 3 meV per atom below its usual form, which is in space group Fm-3m (COD 9009737).", "Learned potentials relaxed some other structures of this formula and put them higher, and DFT didn't calculate them, so one may still be lower. The nearest is in space group C2/m, and is estimated to lie about 20 meV per atom higher.", "The relaxed crystal is itself among the listed phases, one built by analogy with a form of TlIBr.", "No moments survive from a start with parallel spins.", "The band gap is indirect, from a point near k = (0.44, 0, 0.92) to the zone-boundary point k = (0, 0, 1). The least direct gap lies at the zone-boundary point k = (0, 0, 1). Here k is in the reciprocal axes of the conventional cell."], "on_the_method": {"known_error": "On compounds with a large volume per atom in our tests, it missed measured formation enthalpies by 0.06 eV per atom and volumes by 1.7% on average. Its competing phases and elements may have used any of our builds. Put on one zero, their energies agreed within 0.13 meV per atom in nine of ten, but about one magnetic run in fifty ended in another state."}}, "run_times": {"relaxation_and_ground_state": ["The learned potential PET-MAD, first guess at the structure, which DFT may not use (6 atoms): 16 s on 4 vCPUs (AMD EPYC).", "r²SCAN+rVV10 single point, 2 runs (6 atoms): 7 s (25 k-points) and 13 s (49 k-points, spin-polarised) on 4 vCPUs (Intel Xeon).", "r²SCAN+rVV10 relaxation, 2 runs (6 atoms): 17 s (49 k-points, 6 steps) and 21 s (144 k-points, 4 steps) on 4 vCPUs (Intel Xeon).", "r²SCAN+rVV10 single point with band energies, 3 runs (6 atoms, 49 k-points): from 9 s (bands at 11 k-points) to 15 s (bands at 50 k-points) on 4 vCPUs (Intel Xeon), summing to 34 s.", "r²SCAN+rVV10+SOC single point with band energies (6 atoms, 25 k-points, bands at 11 k-points): 18 s on 4 vCPUs (Intel Xeon).", "r²SCAN+rVV10+SOC single point with band energies (6 atoms, 25 k-points, with a search for the band edges over many further k-points): 6 s on 16 vCPUs (Intel Xeon).", "Together these used 10 vCPU-minutes."]}}